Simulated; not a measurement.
{"formula": "MoFe2Ni9", "space_group": "P4/mmm", "property": "magnetic ground state among collinear orders", "method": {"name": "r²SCAN", "program": "dft", "known_error": "On metals of V to Ni other than oxides and halides in our tests, it told rightly whether a magnet has a net moment or is an antiferromagnet in 82 of 96, made strong magnets' net moments 14% too large on average, and gave moments to 13 of 22 that have no magnetic order. Its competing phases and elements may have used any of our builds. Put on one zero, their energies agreed within 0.13 meV per atom in nine of ten, but about one magnetic run in fifty ended in another state."}, "notes": ["The moments are spins alone, and a site's is that within a sphere whose radius is about 0.4 of its atom's shortest bond.", "A label such as Ni1 counts that element's sites, in the structure's order.", "Moments that are too large can reverse the polarisation's sign, as they do in iron.", "r²SCAN puts the magnetic metals Cr, Fe and Co too low in energy beside many of their compounds, so one that has been made can seem unstable, most of all where that element is among its competing phases.", "In our tests r²SCAN made most magnetic metals' net moments too large, a few by over half. A weak moment can be several times too large, and even a large one may not be real."], "caution": "Some of these results are doubtful; see the notes after them.", "values": {"magnetic_order": "ferromagnetic", "kind_of_order_is_decided_in_this_method": false, "net_moment_μB_per_formula_unit": 10.98, "magnetisation_T": 0.96, "site_moments_μB": {"Mo": 0.3, "Fe": 3.24, "Ni1": 0.06, "Ni2": 0.76, "Ni3": 0.72, "Ni4": 0.42}, "spin_polarisation_at_fermi_level_percent": -15, "list_of_orders": [{"order": "parallel spins", "energy_meV_per_magnetic_atom": 0}, {"order": "spins opposed in none of the Fe–Fe pairs at 3.43 Å, none at 3.54 Å and all at 7.20 Å", "energy_meV_per_magnetic_atom": 2.4}, {"order": "spins opposed in none of the Fe–Fe pairs at 3.43 Å, 1/4 at 3.54 Å and none at 7.20 Å", "energy_meV_per_magnetic_atom": 43}, {"order": "spins opposed in all of the Fe–Fe pairs at 3.43 Å, none at 3.54 Å and none at 7.20 Å", "energy_meV_per_magnetic_atom": 52}]}, "structure": {"cell": {"a": 3.542, "c": 10.626}, "sites": [["Mo", "1a", 0, 0, 0], ["Fe", "2g", 0, 0, 0.3386], ["Ni", "1c", 0.5, 0.5, 0], ["Ni", "2e", 0, 0.5, 0.5], ["Ni", "2h", 0.5, 0.5, 0.3352], ["Ni", "4i", 0, 0.5, 0.1703]], "relaxed_in": "r²SCAN", "starting_structure": "a calculated one from the Alexandria database"}, "ground_state": {"method": "r²SCAN", "program": "dft", "energy_above_hull_meV_per_atom": 45}, "notes_on_the_results": {"notes": ["By their coarse meshes of k-points, the list's energies can be several meV off.", "The polarisation is averaged over about 0.1 eV, and is negative since it favours the minority spin.", "The magnetic order is undecided, since the lowest states are too close to rank with confidence. One of them has opposed spins and no net moment, and the values are for another.", "This is the lowest state found from 15 collinear starts. The list's distances and energies, per magnetic atom, are from rougher runs with fewer k-points, on the structure relaxed from parallel spins. With the two compared states relaxed and with the full k-points, the best other state lies 2.6 meV per magnetic atom higher. The list leaves out further states, from +54 up. The atoms that count as magnetic here are all of the Fe and 4/9 of the Ni."]}}